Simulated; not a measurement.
{"formula": "TaV2", "space_group": "Fd-3m", "property": "phonon-limited electrical resistivity", "method": {"name": "Harmonic phonons and their coupling to the electrons by linear response in PBEsol, with spin–orbit coupling, and then the Boltzmann equation, whose result our own script scales to the converged plasma energy", "program": "dft", "known_error": "In our tests on 16 heavy metals it gave 0.6 to 1.3 times the measured resistivities, and typically 0.85 times."}, "notes": ["The mesh of phonons stands for a supercell 12 Å wide. The electrons' smearing of 0.4 eV, with which the phonons were calculated, can hide a weak charge-density wave. For the sums over the Fermi surface, the phonons and their coupling were interpolated onto a much denser mesh.", "In our tests on 19 superconductors, which were without spin–orbit coupling, λ in PBEsol missed the value inferred from experiment by a factor of 1.4 on average.", "It's in PBEsol since we don't run r²SCAN's linear response with spin–orbit coupling.", "The remaining notes are on the crystal's structure and ground state.", "A real form can lie above another if it is made at high pressure or temperature. DFT can also misrank two forms, as r²SCAN puts rutile above anatase, and hcp Co above bcc."], "caution": "Some of these results are doubtful; see the notes after them.", "structure": {"origin_choice": 2, "cell": {"a": 7.099}, "sites": [["Ta", "8a", 0.125, 0.125, 0.125], ["V", "16d", 0.5, 0.5, 0.5]], "relaxed_in": "r²SCAN", "starting_structure": "a measured one from the Crystallography Open Database"}, "values": {"resistivity_300K_microohm_cm": 73, "resistivity_rise_300K_percent_per_K": 0.38, "resistivity_77K_microohm_cm": 8.4, "resistivity_of_8nm_wire_along_best_of_three_axes_300K_microohm_cm": 86, "current_weighted_mean_free_path_300K_nm": 1.8, "drude_lifetime_300K_fs": 6.3, "electronic_thermal_conductivity_by_wiedemann_franz_300K_W_per_m_K": 10, "plasma_energy_eV": 3.3, "root_mean_square_fermi_speed_1e6_m_per_s": 0.2, "states_of_both_spins_at_fermi_level_per_eV_per_atom": 1.54, "electron_phonon_coupling_lambda": 0.67, "transport_electron_phonon_coupling": 0.73, "phonon_energy_below_which_half_of_the_transport_coupling_lies_meV": 26, "phonon_energy_below_which_half_of_the_resistivity_at_77K_lies_meV": 17}, "ground_state": {"method": "r²SCAN", "program": "dft", "energy_above_hull_meV_per_atom": 15, "magnetic_order": "none"}, "notes_on_the_results": {"notes": ["The values aren't for the structure given, but for the one to which it relaxes again in PBEsol without spin–orbit coupling, where its volume is 2.0% smaller.", "In μΩ cm, the resistivity is 1207 times the transport coupling, λ_tr, over the square of the plasma energy in eV, times 0.93 for how fully 300 K excites the phonons, and times 0.94 for the rest: the current favours the states that scatter least, and the bands change within kT of the Fermi level. The rise with temperature and the value at 77 K are by Ziman's formula, which at 77 K lay 10 to 80% above the full Boltzmann equation in our tests.", "The mean free path is so short that a real crystal's resistivity would begin to saturate, below the value given. The wire is a square one along an edge of the cubic cell, whose walls scatter every electron diffusely. Wires in other directions may differ: in our two tests on cubic metals, they gave up to 7% more in NiAl, and about twice as much in ReO₃.", "The mean free path isn't scaled to the converged plasma energy, and its convergence with the mesh for the Fermi surface wasn't checked. With an eighth of the points on the mesh for the Fermi surface, the resistivity comes out within 1%, and the wire's differs by 1%. The full mesh's density of states is within 3% of the converged one. The phonons' own mesh wasn't refined. At q = (0.5, 0.5, 0.5) in the reciprocal axes of the cell that is given, where a distortion would double the primitive cell, the phonons are merely interpolated, so an instability there could be missed.", "The Fermi level lies on a narrow peak, where the density of states is 25% above its mean over about 0.2 eV either way. The smeared phonons don't feel that peak, and scattering would wash it out, so λ may be too high. Spin fluctuations are left out, and if they are strong here they would add to the resistivity.", "The remaining notes are on the crystal's structure and ground state.", "The crystal lies 15 meV per atom above another structure of this formula, one built by analogy in space group P6_3/mmc."]}, "run_times": {"this_property": ["PBEsol single point, 2 runs (6 atoms): 3 s (5×5×5 k-mesh) and 6 s (1,024 k-points) on 4 vCPUs (AMD EPYC).", "PBEsol relaxation (6 atoms, 432 k-points, 5 steps): 6 s on 4 vCPUs (AMD EPYC).", "PBEsol+SOC DFPT electron–phonon coupling with its ground state, Boltzmann resistivity and Eliashberg equations (6 atoms, 432 k-points, 16-point q-mesh, 8,192-point fine k- and q-mesh): 15 min on 60 vCPUs (AMD EPYC).", "Together these used 15 vCPU-hours."]}}